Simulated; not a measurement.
{"formula": "Mn2Pt9Ga", "space_group": "P4/mmm", "property": "magnetic moments under pressure", "method": {"name": "r²SCAN, from cells of slightly less and more volume with the shape and atoms relaxed, at 0 K", "program": "dft", "known_error": "In our tests of r²SCAN on three strongly magnetic metals, the net moment's fall with pressure was within 12% of the measured one in two of them, but three times too small in YFe₂, and in 29 crystals whose d ln m/d ln V was 1 or more, another meta-GGA found no magnetic order in half, and typically differed by a factor of two in the rest."}, "notes": ["The values leave out spin–orbit coupling.", "The remaining notes are on the crystal's structure and ground state.", "r²SCAN can give a metal moments that are too large, or that the real one lacks, and can choose the wrong order."], "structure": {"cell": {"a": 3.915, "c": 11.699}, "sites": [["Mn", "2g", 0, 0, 0.333], ["Pt", "1c", 0.5, 0.5, 0], ["Pt", "2e", 0, 0.5, 0.5], ["Pt", "2h", 0.5, 0.5, 0.3324], ["Pt", "4i", 0, 0.5, 0.166], ["Ga", "1a", 0, 0, 0]], "relaxed_in": "r²SCAN", "starting_structure": "a calculated one from the Alexandria database"}, "values": {"log_moment_slope_with_log_volume": 0.46, "hydrostatic_bulk_modulus_GPa": 231}, "ground_state": {"method": "r²SCAN", "program": "dft", "energy_above_hull_meV_per_atom": 11, "magnetic_order": "ferromagnetic"}, "notes_on_the_results": {"notes": ["With 2% less and more volume (steps of 0.02 in ln V), and the shape and atoms relaxed, in the same magnetic order, the pressure changes by +4.86 and −4.37 GPa, which is a bulk modulus of 231 GPa. Each 1% of volume changes a by 0.34% and c by 0.31%.", "The integral of the spin density's size, which is 0.85 μB per atom, changes by −0.92% when squeezed and by +0.94% when stretched, so d ln m/d ln V is 0.46. The net moment changes by −0.082 and +0.084 μB per formula unit."]}, "run_times": {"this_property": ["r²SCAN relaxation in a fixed cell, 5 runs (12 atoms, 486 k-points, spin-polarised): from 16 s (1 step) to 78 s (4 steps) on 16 vCPUs, summing to 3.9 min."]}}